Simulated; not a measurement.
{"formula": "BaCu4S3", "space_group": "Cmcm", "property": "point defect", "of": {"defect": "Ba vacancy"}, "method": {"name": "r²SCAN supercell at one k-point, searched from several starting structures in PBEsol, corrected for its size, and set against HSE06's band edges", "program": "VASP 6.6.1, with our DFT code for the band edges and the permittivity, and pydefect 0.10.1 for the correction", "known_error": "This sort of defect wasn't checked systematically, but donors' levels deeper than 0.1 eV were 0.4 eV from measured ones on average, and anion vacancies' 0.6 eV; formation energies were 0.5 eV off for Schottky and Frenkel pairs, nearly all in halides, and a like calculation of neutral oxygen vacancies was 0.8 eV off."}, "notes": ["Charges from +2 to −2 were calculated, in a supercell of 80 atoms whose images lie 10.1 Å apart. There, at one mean-value k-point, away from Γ, VASP relaxed 16 defect structures with PBEsol, and then, with r²SCAN, the best at each charge that the defect held. A relaxation stops, often at its first step in the second functional, once it is predicted to gain under 4 meV more in the first or 8 meV in the second, and that gain is counted. One that runs out of steps may have up to 50 meV left. The size correction (after Kumagai and Oba) uses a static permittivity of 14 to 29 by axis, from our DFT code's perturbation theory with r²SCAN. That functional gives this crystal a direct gap of only 0.46 eV, so the permittivity is a rough one, from a coarse k-mesh that avoids the points of high symmetry.", "At a charge of 0 or above, the vacancy's holes can bond the anions around it in many ways. So further starting structures brought those anions together, or moved one towards the empty site. The most promising new structures, if any, were also relaxed in r²SCAN, and count where it finds them clearly lower. A still lower one isn't ruled out.", "The remaining notes are on the crystal's structure and ground state.", "r²SCAN puts Cu's and Ag's filled d levels too high, so such a compound's gap is typically 0.6 to 1.1 eV too narrow, and can close."], "caution": "Some of these results are doubtful; see the notes after them.", "structure": {"cell": {"a": 3.93, "b": 14.476, "c": 10.099}, "sites": [["Ba", "4c", 0, 0.2544, 0.25], ["Cu", "8f", 0, 0.092, 0.5218], ["Cu", "8f", 0, 0.5026, 0.1267], ["S", "4c", 0, 0.9422, 0.25], ["S", "8f", 0, 0.3504, 0.5513]], "relaxed_in": "r²SCAN", "starting_structure": "a measured one from the Crystallography Open Database"}, "values": {"host_band_gap_eV": 0.88, "stable_charges": [0, -1, -2], "transition_levels": [{"charges": "0/-1", "above_valence_band_eV": 0.01, "below_conduction_band_eV": 0.87, "kind": "shallow acceptor"}, {"charges": "-1/-2", "above_valence_band_eV": 0.06, "below_conduction_band_eV": 0.82, "kind": "shallow acceptor"}], "formation_energy_with_fermi_level_at_valence_band_top_eV": {"0": 1.18, "-1": 1.19, "-2": 1.25}, "formation_energy_with_fermi_level_in_mid_gap_eV": 0.37, "growth_for_these_energies": {"favours_the_defect": "most", "chemical_potentials_from_elements_at_0_K_eV": {"Ba": -4.38}, "in_equilibrium_with": ["the phases into which the crystal would decompose, in its place", "elemental Cu", "solid BaCu₃S₃ from Alexandria", "solid Cu₃S₂ (structure by analogy)"]}, "opposite_growth": {"chemical_potentials_from_elements_at_0_K_eV": {"Ba": -4.19}, "in_equilibrium_with": ["the phases into which the crystal would decompose, in its place", "solid BaCu₃S₃ from Alexandria", "solid BaCu₂S₂ from our own calculations"], "adds_to_formation_energy_eV": 0.18}}, "ground_state": {"method": "r²SCAN", "program": "our DFT code", "energy_above_hull_meV_per_atom": 9, "magnetic_order": "none"}, "notes_on_the_results": {"notes": ["The perfect crystal gains by a distortion that a defect or a carrier set off in another calculation, so it is probably unstable at 0 K, and these numbers are for the undistorted form.", "Aligned by the mean electrostatic potential, HSE06's valence-band top lies 0.63 eV below r²SCAN's, and its conduction-band bottom 0.08 eV above r²SCAN's, whose gap is 0.18 eV with the supercell's settings. Unless it is said below, a deep level stays put while those edges move, so its depth changes by that edge's shift.", "The level (0/−1) is shallow: no deeper state of its hole was found by a search that began in PBEsol, and a hydrogen-like model with a calculated band mass of 0.47 free-electron masses binds it by roughly 0.015 eV. The level (−1/−2) is shallow: no deeper state of its hole was found by a search that began in PBEsol, and a hydrogen-like model with a calculated band mass of 0.47 free-electron masses binds it by roughly 0.061 eV.", "At a charge of −2, its 8 nearest S (at first 3.19 to 3.35 Å away) move about 0.05 Å outwards, and its 8 nearest Cu (at first 3.61 to 3.80 Å away) move by under 0.05 Å on average.", "These energies put the crystal 9 meV per atom above its competing phases of other formulas, which is within the functional's error, so it is taken as level with them, which narrows the chemical potentials' range or fixes them.", "With the Fermi level less than 0.26 eV below the conduction-band bottom its energy is below zero, so it would form until it had pushed the Fermi level back."]}, "run_times": {"this_property": ["Our DFT code, r²SCAN single point (16 atoms, 48 k-points): 18 s on 4 vCPUs (AMD EPYC).", "Our DFT code, HSE06 single point with band energies (16 atoms, 81 k-points, bands at 1 k-point): 3.9 min on 16 vCPUs (AMD EPYC).", "Our DFT code, HSE06 single point (16 atoms, 81 k-points): 3.2 min on 16 vCPUs (AMD EPYC).", "Our DFT code, r²SCAN single point with band energies (16 atoms, 81 k-points, bands at 4 k-points): 20 s on 4 vCPUs (AMD EPYC).", "Our DFT code, r²SCAN DFPT permittivity and Born charges with their ground state (16 atoms, 48 k-points): 6.2 min on 16 vCPUs (AMD EPYC).", "Our DFT code, r²SCAN DFPT Γ-point phonons with their ground state (16 atoms, 48 k-points): 50 min on 16 vCPUs (AMD EPYC).", "pydefect, finite-size charge corrections, 7 runs: 2 to 3 s each on 4 vCPUs, summing to 19 s.", "Its runs, timed or not, include those on the perfect crystal, and any on an element, but not those behind its hull of competing phases."]}}